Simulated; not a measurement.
{"formula": "Ag2SnSe2", "space_group": "C2/c", "property": "Mössbauer parameters", "of": {"nucleus": "119Sn"}, "method": {"name": "r²SCAN+rVV10", "program": "dft", "known_error": "In our tests its isomer shifts missed 27 measured ones by 0.12 mm/s on average, and its splittings were typically a quarter off, and too large for tin(II)."}, "notes": ["The parameters are for atoms at rest. Velocities are for the γ ray of 23.87 keV. The splitting has the sign of eQVzz, for the excited level's tabulated quadrupole moment Q of −132 mb (Stone, IAEA, INDC(NDS)-0833, 2021).", "The isomer shift is against CaSnO₃ or SnO₂, from the density at the nucleus by a straight line that is fitted to the measured shifts of 27 sites. How well it ranks similar crystals hasn't been tested.", "Spin–orbit coupling is left out, which can move the gradients at and beside Sn. In our tests it moved some heavy elements' by next to nothing, and Bi's in Bi₂Se₃ by over half.", "The remaining notes are on the crystal's structure and ground state.", "r²SCAN+rVV10 puts Cu's and Ag's filled d levels too high, so such a compound's gap is typically 0.6 to 1.1 eV too narrow, and can close."], "structure": {"cell": {"a": 8.434, "b": 12.819, "c": 5.912, "beta": 130.03}, "sites": [["Ag", "8f", 0.1839, 0.0373, 0.0605], ["Sn", "4e", 0, 0.3623, 0.25], ["Se", "4e", 0, 0.1395, 0.25], ["Se", "4e", 0, 0.6464, 0.25]], "relaxed_in": "r²SCAN+rVV10", "starting_structure": "a calculated one from the Alexandria database"}, "values": {"sites": {"Sn": {"isomer_shift_mm_per_s": 3.64, "quadrupole_splitting_mm_per_s": 0.85, "Vzz_1e21_V_per_m2": -9.74, "asymmetry": 0.59, "Vzz_axis": "towards a neighbouring Se"}}}, "ground_state": {"method": "r²SCAN+rVV10", "program": "dft", "energy_above_hull_meV_per_atom": 164, "magnetic_order": "none"}, "notes_on_the_results": {"notes": ["By Löwdin's projections, Sn's valence shell holds 1.88 s and 1.84 p electrons, of which the p orbital along the axis of Vzz holds 0.66 electrons, and the two across it 0.59 each on average. These counts move charge from anions to cations, so they compare only between sites with like neighbours, and to about 0.03 electron. In our tests an imbalance of under 0.2 electron followed the gradient poorly. In a few test crystals an s electron was worth about +3.6 mm/s of shift, and a p electron −0.4."]}, "run_times": {"this_property": ["r²SCAN+rVV10 single point with electric field gradients, 2 runs (10 atoms): 26 s (792 k-points) and 71 s (1,755 k-points) on 16 vCPUs (Intel Xeon).", "r²SCAN+rVV10 single point (10 atoms, 360 k-points): 32 s on 16 vCPUs (Intel Xeon).", "Together these used 34 vCPU-minutes."]}}